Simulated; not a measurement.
{"formula": "CuGaO2", "space_group": "Pna2_1", "property": "Seebeck coefficient against doping and temperature", "of": {"carriers": "electrons"}, "method": {"name": "Boltzmann equation at a constant relaxation time, on r²SCAN's bands with spin–orbit coupling", "program": "The DFT code and BoltzTraP2 26.3.1", "known_error": "In our tests on 18 doped crystals with gaps under 1 eV in r²SCAN, it missed 76 measured coefficients by 24 μV/K in the median, and nine in ten by under 100."}, "notes": ["BoltzTraP2 interpolated the bands from 131 k-points that symmetry leaves distinct, and misses further points near the edges by about 1 meV.", "The undoped values hang on the gap, and the coefficient above all on the assumption that electrons and holes have the same relaxation time. At 300 K they hold only for a perfect crystal, since a real one's defects can outnumber so few carriers. At 300 K the coefficient can be tens of μV/K off, since the sums count no state over 18 kT from the Fermi level.", "Each mass is that of one parabolic band with as many electrons and the same conductivity or Seebeck coefficient. Those are of the electrons alone, and count the undoped crystal's own among them.", "The values without an axis are for grains of all orientations side by side.", "While one sign of carrier conducts, the coefficient depends on how the relaxation time changes with energy, and not on its length. The second set of values has scattering in proportion to the density of states, which in doped crystals missed measurements by more, nearly always falling short, and sometimes had the wrong sign.", "The highest power factor is sought among the dopings of 10¹⁷ to 10²¹ per cm³ that give the coefficient the carriers' own sign, and leave the Fermi level within 0.5 eV of the gap.", "Doping only moves the Fermi level in the static crystal's bands, which is crude at 10²¹ per cm³. Phonon drag and polarons are left out, and whether the crystal can be so doped or so heated isn't calculated.", "The remaining notes are on the crystal's structure and ground state.", "r²SCAN binds monovalent Cu in oxides too weakly against divalent Cu and the metal, by about 0.1 eV for each Cu atom in our test against measurement. So it makes Cu₂O unstable against CuO and Cu, though the real one is stable.", "r²SCAN puts Cu's and Ag's filled d levels too high, so such a compound's gap is typically 0.8 to 1.5 eV too narrow, and can close."], "caution": "Some of these results are doubtful; see the notes after them.", "structure": {"cell": {"a": 5.5, "b": 6.618, "c": 5.236}, "sites": [["Cu", "4a", 0.0133, 0.1201, 0], ["Ga", "4a", 0.0799, 0.6229, -0.0384], ["O", "4a", 0.0584, 0.6032, 0.6083], ["O", "4a", 0.1001, 0.1548, 0.5669]], "relaxed_in": "r²SCAN", "starting_structure": "a calculated one from the Materials Project"}, "values": {"net_doping_per_cm3": [1e+18, 1e+19, 1e+20, 1e+21], "seebeck_coefficient_microvolt_per_K": {"300 K": [-478, -283, -109, -22], "600 K": [-412, -351, -176, -45], "900 K": [-291, -284, -212, -67]}, "seebeck_coefficient_with_scattering_by_density_of_states_microvolt_per_K": {"300 K": [-437, -244, -86, -15], "600 K": [-396, -319, -147, -31], "900 K": [-273, -263, -183, -48]}, "seebeck_coefficient_by_axis_microvolt_per_K": {"a": {"300 K": [-484, -289, -115, -25], "600 K": [-419, -360, -185, -50], "900 K": [-299, -293, -222, -73]}, "b": {"300 K": [-474, -278, -104, -19], "600 K": [-411, -344, -168, -40], "900 K": [-288, -280, -203, -60]}, "c": {"300 K": [-485, -289, -115, -25], "600 K": [-408, -359, -185, -49], "900 K": [-290, -286, -222, -72]}}, "conductivity_over_relaxation_time_1e18_per_ohm_m_s": {"300 K": [0.036, 0.36, 3.7, 38], "600 K": [0.17, 0.42, 3.8, 38], "900 K": [1.3, 1.5, 4.1, 38]}, "conductivity_over_relaxation_time_by_axis_1e18_per_ohm_m_s": {"a": {"300 K": [0.023, 0.23, 2.5, 31], "600 K": [0.12, 0.28, 2.6, 31], "900 K": [0.95, 1.1, 3.0, 31]}, "b": {"300 K": [0.063, 0.63, 6.1, 51], "600 K": [0.28, 0.69, 6.0, 51], "900 K": [2.1, 2.3, 6.3, 51]}, "c": {"300 K": [0.024, 0.24, 2.5, 32], "600 K": [0.12, 0.29, 2.7, 32], "900 K": [0.99, 1.1, 3.1, 33]}}, "undoped_seebeck_coefficient_microvolt_per_K": {"300 K": -813, "600 K": -417, "900 K": -292}, "undoped_seebeck_coefficient_with_scattering_by_density_of_states_microvolt_per_K": {"300 K": -832, "600 K": -407, "900 K": -274}, "undoped_seebeck_coefficient_by_axis_microvolt_per_K": {"a": {"300 K": -819, "600 K": -423, "900 K": -300}, "b": {"300 K": -820, "600 K": -418, "900 K": -289}, "c": {"300 K": -791, "600 K": -410, "900 K": -290}}, "undoped_conductivity_over_relaxation_time_1e18_per_ohm_m_s": {"300 K": 0.00038, "600 K": 0.15, "900 K": 1.3}, "undoped_conductivity_over_relaxation_time_by_axis_1e18_per_ohm_m_s": {"a": {"300 K": 0.00024, "600 K": 0.1, "900 K": 0.93}, "b": {"300 K": 0.00064, "600 K": 0.25, "900 K": 2.0}, "c": {"300 K": 0.00025, "600 K": 0.11, "900 K": 0.98}}, "undoped_carriers_of_each_sign_per_cm3": {"300 K": 1e+16, "600 K": 4e+18, "900 K": 3.4e+19}, "fermi_level_above_the_conduction_band_bottom_eV": {"300 K": [-0.08, -0.02, 0.08, 0.45], "600 K": [-0.13, -0.08, 0.06, 0.45], "900 K": [-0.08, -0.06, 0.03, 0.44]}, "conductivity_mass_in_electron_masses": {"300 K": [0.77, 0.77, 0.76, 0.74], "600 K": [0.76, 0.76, 0.75, 0.74], "900 K": [0.75, 0.75, 0.74, 0.73]}, "seebeck_mass_in_electron_masses": {"300 K": [0.89, 0.89, 0.86, 0.75], "600 K": [0.85, 0.85, 0.84, 0.76], "900 K": [0.83, 0.83, 0.82, 0.77]}, "highest_power_factor_over_relaxation_time_1e10_W_per_m_K2_s": {"300 K": 4.5, "600 K": 12, "900 K": 21}, "doping_at_that_power_factor_per_cm3": {"300 K": 7e+19, "600 K": 2e+20, "900 K": 3e+20}, "seebeck_coefficient_at_that_power_factor_microvolt_per_K": {"300 K": -134, "600 K": -140, "900 K": -140}, "gap_of_these_bands_eV": 0.53}, "ground_state": {"method": "r²SCAN", "program": "dft", "energy_above_hull_meV_per_atom": 174, "magnetic_order": "none"}, "notes_on_the_results": {"notes": ["The undoped crystal's own electrons and holes change the coefficient by 10 μV/K or more up to 10¹⁹ per cm³ at 600 K and up to 10¹⁹ at 900 K, and the second set's often at heavier doping and lower temperature too. Those values hang on the gap, and on giving electrons and holes the same relaxation time. r²SCAN usually makes a gap too narrow. HSE06 gives these bands a gap of 1.53 eV.", "The bands have a gap of 0.53 eV, against a gap of 0.55 eV without spin–orbit coupling.", "Within 0.3 eV of their bottom, the conduction bands have minima at Γ (one valley).", "The remaining notes are on the crystal's structure and ground state.", "The crystal lies 174 meV per atom above another structure of this formula, one from the Materials Project in space group R-3m."]}, "run_times": {"this_property": ["r²SCAN+SOC single point with band energies (16 atoms, 96 k-points, bands at 45 k-points): 42 s on 16 vCPUs (Intel Xeon).", "r²SCAN+SOC single point with band energies (16 atoms, 96 k-points, bands at 80 k-points): 96 s on 4 vCPUs (Intel Xeon 6975P-C).", "r²SCAN+SOC single point with band energies (16 atoms, 96 k-points, bands at 46 k-points): 4 s on one H100 GPU.", "BoltzTraP2, band interpolation and Boltzmann transport (16 atoms, 42 bands, 131 irreducible k-points): 13 s on 4 vCPUs (Intel Xeon).", "BoltzTraP2, band interpolation and search for valleys (16 atoms, 42 bands, 131 irreducible k-points): 4 s on 4 vCPUs (Intel Xeon).", "Together these used 19 vCPU-minutes and 4 s of an H100."]}}